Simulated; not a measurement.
{"formula": "TmNiGa", "space_group": "Pnma", "property": "optical response and colour of a metal", "method": {"name": "r²SCAN", "program": "our DFT code", "known_error": "In our tests on 21 metals, its reflectance near 633 nm missed the measured one by 4 percentage points in the median, but by 19 to 28 in copper, TiN and AuAl₂, and in an earlier test by 38 in VN."}, "notes": ["The spectrum is that of independent particles, without local fields or spin–orbit coupling. The free electrons' damping isn't calculated, but taken as 0.1 eV. The transitions between bands are smeared by 0.1 eV, and their lifetimes, which would smooth peaks and dips, are left out.", "A reflectance is a flat surface's at normal incidence, and the colour is that of its mirror reflection in daylight. They and ε are means over polarisations. The film is free-standing and has that mean ε, and the sunlight is AM1.5G. The sphere is far smaller than the wavelength, and a value for a range is a mean over photon energy.", "The 4f electrons of Tm are held in the core, so every transition from or to them is missing.", "The lowest plasmon is taken as the first energy at which ε₁ rises through zero with an ε₂ under 2, or under 5 if that zero is sharp. The strongest peak of energy loss can lie far higher. Over 8 eV ε₁ often grazes zero, so the plasmon can be many eV wide, and another zero could have counted. Its energy hasn't been tested against measurement.", "The remaining notes are on the crystal's structure and ground state.", "Tm is calculated as trivalent, with its 4f electrons held in the core, so their moment and levels are left out. Its PAW file is pslibrary's, regenerated with an added f projector that was set by agreement with VASP."], "caution": "The crystal's structure or ground state is in some doubt; see the notes after the results.", "values": {"unscreened_plasma_energy_of_free_electrons_eV": 3.73, "least_unscreened_plasma_energy_over_polarisations_eV": 2.95, "polarisation_of_plasmon_and_onset": "along b", "lowest_plasmon_eV": 14.54, "interband_onset_eV": null, "reflectance_percent": {"450 nm": 47, "550 nm": 55, "633 nm": 58, "650 nm": 58}, "permittivity_at_633_nm": {"ε1": -3.2, "ε2": 19}, "interband_ε2": {"0.5 eV": 85, "0.75 eV": 59, "1 eV": 33, "1.25 eV": 24, "1.5 eV": 21, "2 eV": 18, "3 eV": 12, "5 eV": 7.4}, "plasmonic_quality_−ε1/ε2_at_633_nm": 0.17, "colour_CIELAB": {"L*": 79, "a*": 1, "b*": 8, "C*": 8}, "sunlight_absorbed_by_an_opaque_piece_percent": 40, "daylight_through_a_10_nm_film_percent": 27, "width_of_hyperbolic_range_eV": 0.0, "absorption_of_a_small_sphere_in_water_um2_per_um3": {"400 to 700 nm": 19, "700 to 1350 nm": 5.8}, "mean_interband_ε2_from_800_to_2500_nm": 41}, "structure": {"cell": {"a": 6.721, "b": 4.226, "c": 7.197}, "sites": [["Tm", "4c", 0.0169, 0.25, 0.1968], ["Ni", "4c", 0.2901, 0.25, 0.9059], ["Ga", "4c", 0.178, 0.25, 0.5783]], "relaxed_in": "r²SCAN", "starting_structure": "a calculated one from the Materials Project"}, "ground_state": {"method": "r²SCAN", "program": "our DFT code", "energy_above_hull_meV_per_atom": 0, "magnetic_order_without_4f_moments": "none"}, "notes_on_the_results": {"notes": ["The free electrons' plasma energy is 3.73 eV (3.8 along a, 4.3 along b and 2.9 along c). The plasmon is given for light polarised along b, where the crystal conducts best. That polarisation's ε₁ first rises through zero at 2.52 eV, but with an ε₂ of 8.0 that is too damped to count as a plasmon. The lowest zero that is sharp, or has little loss, is the plasmon at 14.54 eV.", "For light polarised along b, the ε₂ of the transitions between bands is already over 1 at 0.3 eV, the lowest energy that is looked at, so no onset is given. A clear window, in which it stays under 1 just above the plasmon, is looked for only where the plasmon lies under 5 eV.", "At 633 nm, by axis, ε is −6.3 + 17i along a, −6.2 + 13i along b and 2.9 + 26i along c. Depending on the polarisation, it reflects 59% along a, 58% along b and 56% along c, a contrast of 4 points by the unrounded values.", "The absorption of a small sphere of it in water has no strong, clear peak between 0.5 and 5 eV, but rises to 62 μm² per μm³ by 5 eV. The sphere's plasmon needs ε₁ near −3.5 and a small ε₂.", "From 4.12 eV to 5.44 eV, ε₁ is negative for one polarisation and positive for another, and that is the widest of several such stretches. But to count as hyperbolic it has to be larger in size than ε₂ in both, and no such range is 0.05 eV wide. Within that stretch it comes nearest at 4.63 eV, where ε is −1.4 + 7.2i along a, 1.3 + 6.6i along b and −0.44 + 7.0i along c.", "The remaining notes are on the crystal's structure and ground state.", "Learned potentials relaxed some other structures of this formula and put them higher, and DFT didn't calculate them, so one may still be lower."]}, "run_times": {"this_property": ["Our DFT code, r²SCAN single point with independent-particle optics (12 atoms, 300 k-points, 101 empty bands): 50 min on 4 vCPUs (AMD EPYC)."]}}